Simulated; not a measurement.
{"material": "amorphous Si₁₅Te₅₀S₃₅", "nominal_atomic_percent": {"S": 35.0, "Si": 15.0, "Te": 50.0}, "how_its_cells_were_made": "A learned potential (a NEP) cooled 6 melts of about 100 atoms (starting temperature 1200 K) at 0.7 K/ps, under 0.3 GPa, and another, PET-MAD, annealed them. VASP, in r²SCAN+rVV10 without spin, then relaxed each glass's atoms and volume at 0 K. The melts were cooled under a load, which was chosen to bring six trial glasses near their measured densities. So fast a quench leaves more disorder than a real glass has, and the composition may really crystallise or unmix.", "caution": "Some of these results are doubtful; see the notes after them.", "cell": "Number 2 of 5. One cell's values scatter about the glass's.", "atoms_in_the_cell": {"S": 35, "Si": 15, "Te": 50}, "structure": {"method": "A learned potential's quench, last relaxed in r²SCAN+rVV10 by our DFT code.", "cubic_cell_side_angstrom": 14.678, "positions_angstrom": {"S": [[8.13, 2.89, 5.77], [9.08, 7.15, 8.74], [6.33, 5.8, 7.46], [8.19, 3.6, 9.34], [13.22, 10.35, 11.55], [10.16, 14.43, 6.01], [6.01, 14.42, 5.62], [11.74, 3.52, 7.5], [7.24, 0.38, 14.11], [11.6, 5.99, 10.29], [6.04, 9.01, 8.9], [13.5, 6.23, 7.38], [2.9, 0.91, 5.75], [5.99, 1.91, 11.23], [9.81, 12.79, 13.61], [0.44, 4.84, 0.77], [7.47, 12.02, 7.76], [0.18, 2.05, 13.23], [9.55, 1.13, 11.6], [7.17, 13.33, 11.32], [4.7, 11.1, 6.33], [7.54, 8.89, 6.01], [1.53, 0.96, 9.16], [10.62, 12.67, 9.32], [12.29, 4.81, 13.43], [7.93, 0.54, 8.5], [5.22, 2.64, 7.7], [11.42, 5.42, 4.53], [14.06, 3.92, 10.19], [0.09, 6.55, 12.25], [4.46, 13.91, 8.46], [12.54, 0.94, 9.51], [14.12, 12.79, 9.39], [1.11, 3.6, 7.1], [14.36, 0.32, 6.56]], "Si": [[8.61, 14.18, 12.7], [7.94, 1.69, 10.29], [14.3, 0.1, 8.68], [12.72, 4.87, 8.83], [6.44, 10.24, 7.22], [5.67, 12.88, 7.05], [1.37, 1.53, 7.11], [12.7, 4.75, 6.03], [6.0, 0.11, 12.38], [13.17, 5.3, 11.55], [7.41, 2.44, 7.66], [4.66, 0.74, 6.95], [7.26, 7.66, 7.75], [12.3, 13.61, 10.21], [13.94, 5.99, 14.15]], "Te": [[0.8, 11.72, 14.29], [7.68, 4.62, 12.81], [12.93, 2.02, 1.22], [0.29, 7.0, 4.2], [14.1, 10.08, 6.55], [13.95, 12.77, 1.67], [5.54, 4.65, 14.64], [9.28, 3.7, 2.15], [7.49, 8.78, 12.63], [0.07, 3.76, 4.81], [3.08, 12.9, 3.26], [10.16, 7.67, 1.99], [2.31, 3.01, 12.71], [7.88, 11.42, 1.18], [11.22, 8.65, 4.41], [13.33, 8.19, 0.61], [3.38, 4.01, 2.63], [2.73, 5.6, 9.35], [4.84, 11.08, 11.68], [11.77, 0.76, 4.51], [3.73, 1.58, 14.53], [8.82, 12.59, 3.48], [13.65, 9.06, 9.44], [12.4, 13.68, 12.77], [5.92, 10.06, 2.63], [3.95, 6.72, 13.26], [1.19, 14.63, 2.3], [3.84, 13.76, 13.0], [1.58, 9.96, 9.23], [11.72, 9.34, 13.09], [5.77, 3.5, 4.42], [1.52, 9.23, 0.87], [2.87, 6.7, 3.06], [10.51, 0.99, 2.01], [2.66, 7.48, 7.37], [9.26, 6.73, 13.47], [7.92, 6.37, 3.08], [0.38, 14.43, 12.4], [11.33, 11.37, 3.74], [5.99, 7.26, 1.21], [9.29, 10.4, 11.37], [3.78, 11.19, 1.09], [5.03, 5.95, 10.8], [11.26, 12.38, 6.84], [2.67, 9.46, 11.8], [13.08, 4.8, 2.45], [4.67, 6.37, 5.68], [10.06, 9.36, 8.83], [6.89, 2.37, 2.15], [0.93, 9.72, 4.22]]}}, "density": {"method": "The volume that VASP's r²SCAN+rVV10 gave after the learned potential's quench.", "known_error": "It was about 4% under the measured density in 32 chalcogenide glasses and films.", "g_per_cm3": 4.16}, "thermal_conductivity": {"method": "Calculated by the harmonic theory of Allen and Feldman, in r²SCAN+rVV10 without spin, by our plane-wave PAW DFT code. That relaxed the cell's atoms again at its volume, to 0.003 eV/Å, and found its force constants by perturbation theory, at 300 eV and Γ. They were interpolated to 4×4×4 wavevectors. The long-ranged forces of the Born charges are left out in this cell, where the filled and empty levels at that k-point, which may be a defect's, lie within 0.5 eV, and the levels there are smeared by 0.05 eV. A mode's diffusivity sums its couplings to the others by the heat flux, and we gave that sum's delta function a Gaussian's standard deviation of 0.44 meV, which is four spacings of the lower half of the modes. The modes have Bose–Einstein statistics, and the structure is frozen at every temperature. Anharmonicity, the long free paths of sound waves, any electrons' heat and a film's interfaces are left out.", "known_error": "It usually reads low, and it failed its check on changes. For about 35 chalcogenide glasses and films at room temperature, it gave a median of about 0.75 of the measured value, and 0.6 to 1.15 for eight in ten. Most bulk selenides read about 0.7, as did Ge₂Sb₂Te₅, the best-measured film, while one laboratory's films and two Te-rich glasses mostly read high. It followed the changes among bulk Ge–Ga–Se glasses, but among like tellurides it did worse than assuming none. Other temperatures are unchecked, and many such glasses soften or crystallise below 600 K.", "at_300_k_w_per_m_k": 0.133, "along_x_y_and_z_at_300_k_w_per_m_k": [0.124, 0.124, 0.152], "by_temperature_w_per_m_k": {"100 K": 0.12, "150 K": 0.127, "200 K": 0.13, "250 K": 0.132, "300 K": 0.133, "400 K": 0.134, "500 K": 0.135, "600 K": 0.135}}, "notes_on_the_results": {"caution": ["Some or all of this glass's cells have partly unmixed, into domains about as wide as a cell. So the values can depend on the cell's size, and needn't be a uniform glass's. "], "remarks": ["One melt gave no relaxation. The relaxation stalled."]}, "run_times": ["r²SCAN+rVV10 relaxation, perturbation theory and Allen–Feldman sums in our DFT code (100 atoms): 975 s on 16 vCPUs (AMD EPYC)."]}